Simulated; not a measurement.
{"conductor": "Rh (fcc)", "space_group": "Fm-3m (225)", "shape": "a free-standing wire along [110]", "atoms_in_the_bare_cut's_repeat": "Rh10", "nominal_diameter_nm_at_r²SCAN's_lattice": 0.81, "series": ["The wires of Rh (fcc) along [110]", "Conductors' bare wires of about 0.8 nm in diameter"], "about": "The ballistic conductance counts the channels that are open along the current, with the atoms at rest. It's the most that this perfect periodic structure could pass, with ideal contacts, and isn't a resistivity: a real line conducts far less once it's longer than a mean free path, and roughness can scatter its surface's states most.", "method": "Plane-wave PAW DFT in VASP, in r²SCAN, PBEsol and RPBE, at 450 eV, with the datasets Rh_pv, about 11 Å of vacuum and no dipole correction. The structure is r²SCAN's, and in PBEsol and RPBE it's scaled evenly to that method's own bulk volume, without being relaxed again. The self-consistent run, which gives the work function, has a Gaussian smearing of 0.06 eV, and k-points that span 60 Å or more. In its fixed potential we took the bands and their slopes at 96 k-points in r²SCAN, on a mesh that is 4 times as fine near the Fermi level. Our own script then continued each level linearly across its cell of that mesh, found the chemical potential at 300 K, and averaged the number of open channels over the electrons' energies. The bulk's values are calculated likewise, along the same direction. The nominal diameter and cross-section are those of a cylinder that holds the conductor's atoms at the bulk's mean volume for an atom. The excess energy is at 0 K, over as much of the bulk crystal as its atoms make. 1 fΩ m² is 10⁻¹⁵ Ω m², and one quantum is 77.5 µS.", "structure_found_by": "Of the round cuts of about this diameter through the crystal, we took the one that breaks the fewest bonds for its girth, by a count of bonds and not by DFT. It keeps r²SCAN's bulk lattice along its axis, in the shortest repeat. PBEsol relaxed all its atoms, both as cut and from a shaken start with no symmetry. The shaken one ended no lower, to within 5 meV, so r²SCAN then relaxed the other. Longer repeats and other packings weren't searched, so it needn't be the lowest form, and a real wire might reconstruct or break up. r²SCAN's relaxation has 0.1 eV of smearing, and k-points that span 40 Å or more. With those it also tried a start with parallel moments and one with mixed signs. The cell is 0.445 eV lower with moments, so it was relaxed again with them, and the other methods start from those. Each method's final run also started from larger moments, whose state is taken, with no further relaxation, if it's over 3 meV lower. r²SCAN was also searched again with its final run's settings, from parallel and mixed moments, and the lowest settled state is taken if it's over 3 meV lower, in that method alone and with no further relaxation. Another magnetic order may be lower still.", "tests": "Our sums gave free electrons' exact conductance within 1% in one, two and three dimensions, but they can miscount at a node or a small gap, usually upwards, unless the mesh there is very fine. Several metals' bulk conductances are within about 1% of those that a second code, our DFT code, gave by another method, and CoSi's and CuAl2's within 3%. A finer mesh moved most tested bulks' by at most about 1%. In six wires, of Cu, Ru, Mo, NiAl, CoSi and NbAs, a cutoff of 600 eV, 5 Å more vacuum or denser k-points in the self-consistent run moved r²SCAN's conductance by at most 1.3%, its excess energy by 0.2% and its work function by 0.09 eV (2%). Two other settings matter more. ", "lab_check": "The conductance hasn't been checked against measurements. The work functions missed our check, on 24 clean faces of ten elements, in films of 1.5 nm or more, against Derry, Kern and Worth's recommended values (as arXiv:1902.07811 quotes them). On average r²SCAN's were 0.28 eV (5.9%) off, PBEsol's 0.20 eV (4.2%) and RPBE's 0.41 eV (8.7%), mostly too low, where our mark was 5%. Their changes between faces were 38 to 43% off, against a mark of 35%, though about 89% had the right sign.", "doubts": ["Some of these results are doubtful; see the notes after them."], "results": {"r²SCAN": {"ballistic_conductance_along": {"[110]": {"in_quanta_of_2e2_over_h": 9.7, "per_area_of_the_cross_section_per_fOhm_m2": 1.47, "the_bulk's_per_fOhm_m2": 2.31, "over_the_bulk's": 0.635, "quanta_with_the_chemical_potential_shifted_by_eV": {"-0.2": 10.5, "-0.1": 9.5, "+0.1": 9.94, "+0.2": 9.79}, "percent_in_the_up_spin": 46, "conductivity_over_the_bulk's_if_all_states_had_one_lifetime": 0.491}}, "density_of_states_at_the_chemical_potential_per_eV_and_atom_of_the_conductor": 1.16, "the_bulk's_density_of_states": 1.23, "work_function_eV": 4.67, "excess_energy_eV_per_atom": 1.103, "excess_energy_per_nominal_surface_J_m2": 2.59, "moments_in_the_atoms'_spheres_muB": {"least": 0.76, "most": 1.08, "sum": 8.98}}, "PBEsol": {"lengths_scaled_by": 0.9935, "ballistic_conductance_along": {"[110]": {"in_quanta_of_2e2_over_h": 11.5, "per_area_of_the_cross_section_per_fOhm_m2": 1.76, "the_bulk's_per_fOhm_m2": 2.33, "over_the_bulk's": 0.757, "quanta_with_the_chemical_potential_shifted_by_eV": {"-0.2": 11.9, "-0.1": 12.3, "+0.1": 12.2, "+0.2": 11.2}, "percent_in_the_up_spin": 50, "conductivity_over_the_bulk's_if_all_states_had_one_lifetime": 0.41}}, "density_of_states_at_the_chemical_potential_per_eV_and_atom_of_the_conductor": 2.01, "the_bulk's_density_of_states": 1.24, "work_function_eV": 4.85, "excess_energy_eV_per_atom": 1.227, "excess_energy_per_nominal_surface_J_m2": 2.92, "moments_in_the_atoms'_spheres_muB": {"least": 0.22, "most": 0.46, "sum": 3.38}}, "RPBE": {"lengths_scaled_by": 1.0128, "ballistic_conductance_along": {"[110]": {"in_quanta_of_2e2_over_h": 9.77, "per_area_of_the_cross_section_per_fOhm_m2": 1.44, "the_bulk's_per_fOhm_m2": 2.26, "over_the_bulk's": 0.638, "quanta_with_the_chemical_potential_shifted_by_eV": {"-0.2": 12.4, "-0.1": 11.3, "+0.1": 10.0, "+0.2": 10.5}, "percent_in_the_up_spin": 50, "conductivity_over_the_bulk's_if_all_states_had_one_lifetime": 0.377}}, "density_of_states_at_the_chemical_potential_per_eV_and_atom_of_the_conductor": 1.84, "the_bulk's_density_of_states": 1.38, "work_function_eV": 4.55, "excess_energy_eV_per_atom": 0.94, "excess_energy_per_nominal_surface_J_m2": 2.15, "moments_in_the_atoms'_spheres_muB": {"least": 0.54, "most": 0.87, "sum": 6.7}}, "PBEsol+SOC": {"no_result": "It's magnetic in PBEsol, and we added spin–orbit coupling only where there are no moments."}}, "agreement_on_the_conductance_per_area": {"[110]": {"range_across_methods_as_percent_of_their_mean": 21, "it_is": "below the bulk's in every method"}}, "inside_the_wire": {"about": "In r²SCAN. The shares of the conductance along [110] weigh each state by its projections on the atoms' spheres, which favour d orbitals.", "a_bond_joins_atoms_of_the_ideal_cut_within_A": 3.23, "percent_of_the_bulk's_bonds_lost": 30, "mean_change_in_a_bond's_length_percent": -1.5, "widest_distance_across_between_nuclei_A": 6.8, "percent_of_atoms_that_lost_a_bond": 80, "percent_of_the_conductance_on_those": 77}, "structure_in_r²SCAN": {"repeat_A": [[2.6902, 0.0, 0.0]], "currents'_directions": {"[110]": [1.0, 0.0, 0.0]}, "atoms_A": [["Rh", 0.0, 3.36, 7.827], ["Rh", 1.345, 5.64, 7.761], ["Rh", 1.345, 4.131, 9.997], ["Rh", 0.0, 4.869, 5.591], ["Rh", 1.345, 2.61, 5.685], ["Rh", 1.345, 1.084, 7.775], ["Rh", 0.0, 1.856, 9.905], ["Rh", 0.0, 6.39, 9.903], ["Rh", 1.345, 7.144, 5.684], ["Rh", 0.0, 7.916, 7.814]], "their_moments_muB": [0.8, 0.8, 0.81, 0.81, 0.82, 1.1, 1.02, 0.82, 1.02, 1.1]}, "notes_on_the_results": {"doubts": ["It has moments in r²SCAN, unlike the bulk in these runs. r²SCAN tends to overestimate a metal's moments, so they may be too large or spurious.", "The methods differ by over half on the largest moment, which is part of their spread.", "In r²SCAN a start from larger moments didn't settle or gave no result."]}, "run_times": ["r²SCAN relaxation of a bulk crystal, in VASP, 2 runs (1 atoms): 15 to 30 s each on 16 vCPUs (AMD EPYC).", "r²SCAN bands of a bulk crystal, in VASP (1 atoms): 231 s on 16 vCPUs (Intel Xeon).", "PBEsol relaxation of a bulk crystal, in VASP, 2 runs (1 atoms): 5 to 12 s each on 16 vCPUs (AMD EPYC).", "PBEsol bands of a bulk crystal, in VASP (1 atoms): 99 s on 16 vCPUs (AMD EPYC).", "RPBE relaxation of a bulk crystal, in VASP, 2 runs (1 atoms): 14 to 16 s each on 16 vCPUs (AMD EPYC).", "RPBE bands of a bulk crystal, in VASP (1 atoms): 103 s on 16 vCPUs (AMD EPYC).", "PBEsol bands with spin–orbit coupling of a bulk crystal, in VASP (1 atoms): 323 s on 16 vCPUs (AMD EPYC).", "PBEsol relaxation of a wire, in VASP, 2 runs (10 atoms): 163 to 179 s each on 16 vCPUs (AMD EPYC).", "r²SCAN relaxation of a wire, in VASP, 2 runs (10 atoms): 252 to 924 s each on 16 vCPUs (AMD EPYC).", "r²SCAN single point of a wire, in VASP, 5 runs (10 atoms): 356 to 13,491 s each on 16 vCPUs (AMD EPYC, Intel Xeon).", "r²SCAN bands of a wire, in VASP (10 atoms): 2,451 s on 16 vCPUs (AMD EPYC).", "r²SCAN single point of a bulk crystal, in VASP (1 atoms): 83 s on 16 vCPUs (AMD EPYC).", "PBEsol bands of a wire, in VASP (10 atoms): 1,212 s on 16 vCPUs (AMD EPYC).", "PBEsol single point of a wire, in VASP (10 atoms): 160 s on 16 vCPUs (AMD EPYC).", "PBEsol single point of a bulk crystal, in VASP (1 atoms): 50 s on 16 vCPUs (Intel Xeon).", "RPBE bands of a wire, in VASP (10 atoms): 1,287 s on 16 vCPUs (AMD EPYC).", "RPBE single point of a wire, in VASP (10 atoms): 158 s on 16 vCPUs (AMD EPYC).", "RPBE single point of a bulk crystal, in VASP (1 atoms): 14 s on 16 vCPUs (AMD EPYC)."]}